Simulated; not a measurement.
{"formula": "La2YPdPt2Sn3", "space_group": "Amm2", "property": "Mössbauer parameters", "of": {"nucleus": "119Sn"}, "method": {"name": "r²SCAN", "program": "dft", "known_error": "In our tests its isomer shifts missed 27 measured ones by 0.12 mm/s on average, and its splittings were typically a quarter off, and too large for tin(II)."}, "notes": ["The parameters are for atoms at rest. Velocities are for the γ ray of 23.87 keV. The splitting has the sign of eQVzz, for the excited level's tabulated quadrupole moment Q of −132 mb (Stone, IAEA, INDC(NDS)-0833, 2021). A site's number counts its element's sites in the structure's order.", "The isomer shift is against CaSnO₃ or SnO₂, from the density at the nucleus by a straight line that is fitted to the measured shifts of 27 sites. How well it ranks similar crystals hasn't been tested.", "Spin–orbit coupling is left out, which can move the gradients at and beside Pt and Sn. In our tests it moved some heavy elements' by next to nothing, and Bi's in Bi₂Se₃ by over half."], "values": {"sites": {"Sn1": {"isomer_shift_mm_per_s": 1.81, "quadrupole_splitting_mm_per_s": -0.91, "Vzz_1e21_V_per_m2": 10.8, "asymmetry": 0.22, "Vzz_axis": "along c"}, "Sn2": {"isomer_shift_mm_per_s": 1.83, "quadrupole_splitting_mm_per_s": -0.76, "Vzz_1e21_V_per_m2": 8.77, "asymmetry": 0.55, "Vzz_axis": "at 48° to its shortest bond (to Pd)"}}, "mean_isomer_shift_mm_per_s": 1.82}, "structure": {"cell": {"a": 4.15, "b": 13.218, "c": 7.629}, "sites": [["La", "4d", 0, 0.2072, 0], ["Y", "2a", 0, 0, 0.381], ["Pd", "2a", 0, 0, 0.7842], ["Pt", "4e", 0.5, 0.1612, 0.2936], ["Sn", "2b", 0.5, 0, 0.045], ["Sn", "4e", 0.5, 0.1227, 0.6628]], "relaxed_in": "r²SCAN", "starting_structure": "a calculated one from the Open Quantum Materials Database"}, "ground_state": {"method": "r²SCAN", "program": "dft", "energy_above_hull_meV_per_atom": 12, "magnetic_order": "none"}, "notes_on_the_results": {"notes": ["By Löwdin's projections, Sn1's valence shell holds 1.39 s and 2.91 p electrons, of which the p orbital along the axis of Vzz holds 0.88 electrons, and the two across it 1.01 each on average; Sn2's valence shell holds 1.38 s and 2.90 p electrons, of which the p orbital along the axis of Vzz holds 0.87 electrons, and the two across it 1.01 each on average. These counts move charge from anions to cations, so they compare only between sites with like neighbours, and to about 0.03 electron. In our tests an imbalance of under 0.2 electron followed the gradient poorly. In a few test crystals an s electron was worth about +3.6 mm/s of shift, and a p electron −0.4."]}, "run_times": {"this_property": ["r²SCAN single point with electric field gradients, 2 runs (9 atoms): 23 s (960 k-points) and 43 s (1,920 k-points) on 16 vCPUs (AMD EPYC).", "r²SCAN single point (9 atoms, 480 k-points): 55 s on 4 vCPUs (AMD EPYC).", "Together these used 21 vCPU-minutes."]}}